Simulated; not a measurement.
{"material": "amorphous Sc₀.₉Ca₀.₁O₁.₄₅ on 4H-SiC", "family": "amorphous insulators on GaN and silicon carbide", "design": {"channel": "4H-SiC", "host": "Sc", "guest": "Ca", "share": 0.1, "nitrogen": 0}, "what": "one periodic stack of amorphous Sc₀.₉Ca₀.₁O₁.₄₅ and 4H-SiC(0001), with two interfaces", "formula": "Ca4Sc36C120H24O70Si120", "method": "Quenched from the melt with the learned potential PET-MAD, and partly relaxed in r²SCAN with the channel's inner planes held. The barriers use this stack's line-up, HSE06 edges for the channel, and dielectric-dependent PBE0 edges for the vibrating glass. The channel is two mirrored halves, whose backs are capped with hydrogen and face each other across a gap.", "check_against_measurements": {"summary": "Barriers for holes were compared with 18 photoemission values from three groups, mostly of simple oxides on GaN. A change of insulator within one group's values was 0.63 eV off, against 1.03 eV for predicting no change, but among the metal oxides alone it was hardly better than predicting no change. Barriers for electrons failed the same check (1.6 eV off, no better than no change), and oxynitrides, the interface's own dipole and the other properties are unchecked.", "properties": {"barrier for holes": {"bar": "missed, with an error in a change of 0.63 eV, where 0.5 was allowed and predicting no change gives 1.03", "least_change_taken_as_resolved": "0.65 eV"}}, "failed": {"barrier for electrons": "an error in a change of 1.63 eV, against a bar of 0.50 and 1.60 for predicting no change"}}, "known_limit": "Against 12 measured cases on GaN and SiC, ten of this method's conduction edges were within about 0.8 eV, as often high as low. MgO's was about 3 eV too low, and that of an oxide of Al and Ti 1.5 eV too high. So a change in the barrier for electrons between insulators was no better than predicting none.", "caveats": ["By our own rule, a cell is partly crystallised if its cations' strongest Bragg peak is over half a perfect crystal's. Glassy ones have 0.15 to 0.4 of it, and some lie between.", "The hybrid's gaps of these glasses can miss those of real films by about 2 eV either way. Silica's is 9.9 eV against a measured 8.9 (Afanas'ev and Stesmans, 2000), and MgO's barriers on GaN are 2.3 eV for holes and 0.1 for electrons, against a measured 1.2 and 2.8 (Supardan and colleagues, 2019)."], "quench_ps": 13.8, "partly_crystallised": false, "strongest_bragg_peak_of_the_cations": 0.413, "barriers_ev": {"electrons": 0.446, "holes": 2.488}, "r2scan_gap_at_one_k_point_ev": 2.747, "largest_force_left_ev_angstrom": 0.094, "structure_from_learned_potential": {"lattice_angstrom": [[9.228, 5.328, 0.0], [-9.228, 5.328, 0.0], [0.0, 0.0, 43.786]], "sites_fractional": [["Si", 0.0013, 0.4999, 0.6265], ["Si", 0.1684, 0.8342, 0.6249], ["Si", 0.9972, 0.0036, 0.6269], ["Si", 0.1658, 0.3338, 0.6264], ["Si", 0.333, 0.667, 0.6261], ["Si", 0.3333, 0.1669, 0.6263], ["Si", 0.5003, 0.4998, 0.6266], ["Si", 0.6649, 0.8319, 0.627], ["Si", 0.5002, 0.0, 0.6262], ["Si", 0.6665, 0.3343, 0.6264], ["Si", 0.8322, 0.6657, 0.6263], ["Si", 0.8357, 0.1728, 0.6267], ["C", 0.1677, 0.6676, 0.6115], ["C", 0.3342, 0.0013, 0.6116], ["C", 0.1664, 0.1671, 0.6123], ["C", 0.3341, 0.5008, 0.6123], ["C", 0.4995, 0.8332, 0.612], ["C", 0.4995, 0.3339, 0.6119], ["C", 0.6663, 0.6661, 0.6121], ["C", 0.8307, 0.0004, 0.6123], ["C", 0.6654, 0.1677, 0.612], ["C", 0.8336, 0.5003, 0.6122], ["C", 0.9994, 0.8346, 0.6126], ["C", 0.0024, 0.3355, 0.611], ["Si", 0.1669, 0.6666, 0.5684], ["Si", 0.3337, 0.0005, 0.5684], ["Si", 0.1663, 0.1667, 0.5688], ["Si", 0.3334, 0.5001, 0.5687], ["Si", 0.5, 0.8334, 0.5686], ["Si", 0.4998, 0.3335, 0.5686], ["Si", 0.6665, 0.6665, 0.5687], ["Si", 0.8327, 0.0, 0.569], ["Si", 0.6664, 0.1668, 0.5688], ["Si", 0.8332, 0.4998, 0.5687], ["Si", 0.9996, 0.8335, 0.5688], ["Si", 0.0005, 0.3336, 0.5685], ["C", 0.1667, 0.5, 0.5541], ["C", 0.3333, 0.8333, 0.5541], ["C", 0.1667, 1.0, 0.5541], ["C", 0.3333, 0.3333, 0.5541], ["C", 0.5, 0.6667, 0.5541], ["C", 0.5, 0.1667, 0.5541], ["C", 0.6667, 0.5, 0.5541], ["C", 0.8333, 0.8333, 0.5541], ["C", 0.6667, 1.0, 0.5541], ["C", 0.8333, 0.3333, 0.5541], ["C", 0.0, 0.6667, 0.5541], ["C", 0.0, 0.1667, 0.5541], ["Si", 0.1667, 0.5, 0.5109], ["Si", 0.3333, 0.8333, 0.5109], ["Si", 0.1667, 1.0, 0.5109], ["Si", 0.3333, 0.3333, 0.5109], ["Si", 0.5, 0.6667, 0.5109], ["Si", 0.5, 0.1667, 0.5109], ["Si", 0.6667, 0.5, 0.5109], ["Si", 0.8333, 0.8333, 0.5109], ["Si", 0.6667, 1.0, 0.5109], ["Si", 0.8333, 0.3333, 0.5109], ["Si", 0.0, 0.6667, 0.5109], ["Si", 0.0, 0.1667, 0.5109], ["C", 0.1667, 0.6667, 0.4965], ["C", 0.3333, 0.0, 0.4965], ["C", 0.1667, 0.1667, 0.4965], ["C", 0.3333, 0.5, 0.4965], ["C", 0.5, 0.8333, 0.4965], ["C", 0.5, 0.3333, 0.4965], ["C", 0.6667, 0.6667, 0.4965], ["C", 0.8333, 0.0, 0.4965], ["C", 0.6667, 0.1667, 0.4965], ["C", 0.8333, 0.5, 0.4965], ["C", 0.0, 0.8333, 0.4965], ["C", 0.0, 0.3333, 0.4965], ["Si", 0.1667, 0.6667, 0.4533], ["Si", 0.3333, 0.0, 0.4533], ["Si", 0.1667, 0.1667, 0.4533], ["Si", 0.3333, 0.5, 0.4533], ["Si", 0.5, 0.8333, 0.4533], ["Si", 0.5, 0.3333, 0.4533], ["Si", 0.6667, 0.6667, 0.4533], ["Si", 0.8333, 0.0, 0.4533], ["Si", 0.6667, 0.1667, 0.4533], ["Si", 0.8333, 0.5, 0.4533], ["Si", 0.0, 0.8333, 0.4533], ["Si", 0.0, 0.3333, 0.4533], ["C", 1.0, 0.5, 0.4391], ["C", 0.1667, 0.8333, 0.4391], ["C", 0.0, 0.0, 0.4391], ["C", 0.1667, 0.3333, 0.4391], ["C", 0.3333, 0.6667, 0.4391], ["C", 0.3333, 0.1667, 0.4391], ["C", 0.5, 0.5, 0.4391], ["C", 0.6667, 0.8333, 0.4391], ["C", 0.5, 1.0, 0.4391], ["C", 0.6667, 0.3333, 0.4391], ["C", 0.8333, 0.6667, 0.4391], ["C", 0.8333, 0.1667, 0.4391], ["Si", 1.0, 0.5, 0.3959], ["Si", 0.1667, 0.8333, 0.3959], ["Si", 0.0, 0.0, 0.3959], ["Si", 0.1667, 0.3333, 0.3959], ["Si", 0.3333, 0.6667, 0.3959], ["Si", 0.3333, 0.1667, 0.3959], ["Si", 0.5, 0.5, 0.3959], ["Si", 0.6667, 0.8333, 0.3959], ["Si", 0.5, 1.0, 0.3959], ["Si", 0.6667, 0.3333, 0.3959], ["Si", 0.8333, 0.6667, 0.3959], ["Si", 0.8333, 0.1667, 0.3959], ["C", 0.1667, 0.6667, 0.3815], ["C", 0.3333, 0.0, 0.3815], ["C", 0.1667, 0.1667, 0.3815], ["C", 0.3333, 0.5, 0.3815], ["C", 0.5, 0.8333, 0.3815], ["C", 0.5, 0.3333, 0.3815], ["C", 0.6667, 0.6667, 0.3815], ["C", 0.8333, 0.0, 0.3815], ["C", 0.6667, 0.1667, 0.3815], ["C", 0.8333, 0.5, 0.3815], ["C", 0.0, 0.8333, 0.3815], ["C", 0.0, 0.3333, 0.3815], ["H", 0.1667, 0.6667, 0.357], ["H", 0.3333, 0.0, 0.357], ["H", 0.1667, 0.1667, 0.357], ["H", 0.3333, 0.5, 0.357], ["H", 0.5, 0.8333, 0.357], ["H", 0.5, 0.3333, 0.357], ["H", 0.6667, 0.6667, 0.357], ["H", 0.8333, 0.0, 0.357], ["H", 0.6667, 0.1667, 0.357], ["H", 0.8333, 0.5, 0.357], ["H", 0.0, 0.8333, 0.357], ["H", 0.0, 0.3333, 0.357], ["Si", 0.9999, 0.5029, 0.9989], ["Si", 0.1682, 0.8343, 0.9994], ["Si", 0.0021, 0.0058, 0.9993], ["Si", 0.1715, 0.3364, 0.9995], ["Si", 0.3348, 0.6693, 0.0003], ["Si", 0.3343, 0.1687, 0.0001], ["Si", 0.5023, 0.5055, 0.9998], ["Si", 0.6714, 0.8366, 1.0], ["Si", 0.5, 0.0031, 0.9996], ["Si", 0.6682, 0.3343, 0.9994], ["Si", 0.8351, 0.6688, 0.0003], ["Si", 0.8344, 0.17, 0.0001], ["C", 0.1669, 0.6676, 0.0141], ["C", 0.3333, 0.0014, 0.0143], ["C", 0.1686, 0.1694, 0.0144], ["C", 0.3352, 0.5031, 0.0145], ["C", 0.5025, 0.8365, 0.0136], ["C", 0.5018, 0.3365, 0.0134], ["C", 0.6691, 0.6693, 0.0146], ["C", 0.8356, 0.0039, 0.0144], ["C", 0.6671, 0.1681, 0.0143], ["C", 0.8338, 0.5012, 0.0141], ["C", 0.0021, 0.8372, 0.0134], ["C", 0.0029, 0.3369, 0.0132], ["Si", 0.1664, 0.6666, 0.0573], ["Si", 0.3331, 0.0001, 0.0574], ["Si", 0.1669, 0.167, 0.0574], ["Si", 0.3335, 0.5004, 0.0575], ["Si", 0.5005, 0.834, 0.0572], ["Si", 0.5004, 0.334, 0.0571], ["Si", 0.667, 0.667, 0.0575], ["Si", 0.8337, 0.0007, 0.0574], ["Si", 0.6666, 0.1668, 0.0574], ["Si", 0.8333, 0.5, 0.0573], ["Si", 0.0005, 0.8342, 0.0571], ["Si", 0.0007, 0.3342, 0.057], ["C", 0.1667, 0.5, 0.0718], ["C", 0.3333, 0.8333, 0.0718], ["C", 0.1667, 1.0, 0.0718], ["C", 0.3333, 0.3333, 0.0718], ["C", 0.5, 0.6667, 0.0718], ["C", 0.5, 0.1667, 0.0718], ["C", 0.6667, 0.5, 0.0718], ["C", 0.8333, 0.8333, 0.0718], ["C", 0.6667, 1.0, 0.0718], ["C", 0.8333, 0.3333, 0.0718], ["C", 0.0, 0.6667, 0.0718], ["C", 0.0, 0.1667, 0.0718], ["Si", 0.1667, 0.5, 0.115], ["Si", 0.3333, 0.8333, 0.115], ["Si", 0.1667, 1.0, 0.115], ["Si", 0.3333, 0.3333, 0.115], ["Si", 0.5, 0.6667, 0.115], ["Si", 0.5, 0.1667, 0.115], ["Si", 0.6667, 0.5, 0.115], ["Si", 0.8333, 0.8333, 0.115], ["Si", 0.6667, 1.0, 0.115], ["Si", 0.8333, 0.3333, 0.115], ["Si", 0.0, 0.6667, 0.115], ["Si", 0.0, 0.1667, 0.115], ["C", 0.1667, 0.6667, 0.1294], ["C", 0.3333, 0.0, 0.1294], ["C", 0.1667, 0.1667, 0.1294], ["C", 0.3333, 0.5, 0.1294], ["C", 0.5, 0.8333, 0.1294], ["C", 0.5, 0.3333, 0.1294], ["C", 0.6667, 0.6667, 0.1294], ["C", 0.8333, 0.0, 0.1294], ["C", 0.6667, 0.1667, 0.1294], ["C", 0.8333, 0.5, 0.1294], ["C", 0.0, 0.8333, 0.1294], ["C", 0.0, 0.3333, 0.1294], ["Si", 0.1667, 0.6667, 0.1725], ["Si", 0.3333, 0.0, 0.1725], ["Si", 0.1667, 0.1667, 0.1725], ["Si", 0.3333, 0.5, 0.1725], ["Si", 0.5, 0.8333, 0.1725], ["Si", 0.5, 0.3333, 0.1725], ["Si", 0.6667, 0.6667, 0.1725], ["Si", 0.8333, 0.0, 0.1725], ["Si", 0.6667, 0.1667, 0.1725], ["Si", 0.8333, 0.5, 0.1725], ["Si", 0.0, 0.8333, 0.1725], ["Si", 0.0, 0.3333, 0.1725], ["C", 1.0, 0.5, 0.1868], ["C", 0.1667, 0.8333, 0.1868], ["C", 0.0, 0.0, 0.1868], ["C", 0.1667, 0.3333, 0.1868], ["C", 0.3333, 0.6667, 0.1868], ["C", 0.3333, 0.1667, 0.1868], ["C", 0.5, 0.5, 0.1868], ["C", 0.6667, 0.8333, 0.1868], ["C", 0.5, 1.0, 0.1868], ["C", 0.6667, 0.3333, 0.1868], ["C", 0.8333, 0.6667, 0.1868], ["C", 0.8333, 0.1667, 0.1868], ["Si", 1.0, 0.5, 0.23], ["Si", 0.1667, 0.8333, 0.23], ["Si", 0.0, 0.0, 0.23], ["Si", 0.1667, 0.3333, 0.23], ["Si", 0.3333, 0.6667, 0.23], ["Si", 0.3333, 0.1667, 0.23], ["Si", 0.5, 0.5, 0.23], ["Si", 0.6667, 0.8333, 0.23], ["Si", 0.5, 1.0, 0.23], ["Si", 0.6667, 0.3333, 0.23], ["Si", 0.8333, 0.6667, 0.23], ["Si", 0.8333, 0.1667, 0.23], ["C", 0.1667, 0.6667, 0.2444], ["C", 0.3333, 0.0, 0.2444], ["C", 0.1667, 0.1667, 0.2444], ["C", 0.3333, 0.5, 0.2444], ["C", 0.5, 0.8333, 0.2444], ["C", 0.5, 0.3333, 0.2444], ["C", 0.6667, 0.6667, 0.2444], ["C", 0.8333, 0.0, 0.2444], ["C", 0.6667, 0.1667, 0.2444], ["C", 0.8333, 0.5, 0.2444], ["C", 0.0, 0.8333, 0.2444], ["C", 0.0, 0.3333, 0.2444], ["H", 0.1667, 0.6667, 0.2689], ["H", 0.3333, 0.0, 0.2689], ["H", 0.1667, 0.1667, 0.2689], ["H", 0.3333, 0.5, 0.2689], ["H", 0.5, 0.8333, 0.2689], ["H", 0.5, 0.3333, 0.2689], ["H", 0.6667, 0.6667, 0.2689], ["H", 0.8333, 0.0, 0.2689], ["H", 0.6667, 0.1667, 0.2689], ["H", 0.8333, 0.5, 0.2689], ["H", 0.0, 0.8333, 0.2689], ["H", 0.0, 0.3333, 0.2689], ["O", 0.3346, 0.1687, 0.9624], ["O", 0.8445, 0.6819, 0.9026], ["Sc", 0.6392, 0.1266, 0.8733], ["Ca", 0.2834, 0.6393, 0.7591], ["Sc", 0.4926, 0.6582, 0.6929], ["Sc", 0.3153, 0.8219, 0.6925], ["O", 0.7712, 0.3003, 0.8444], ["O", 0.0646, 0.2638, 0.7957], ["Sc", 0.3421, 0.8345, 0.9336], ["Sc", 0.4237, 0.9315, 0.8154], ["Sc", 0.1217, 0.4633, 0.6935], ["O", 0.9105, 0.0659, 0.8443], ["O", 0.3351, 0.6719, 0.9625], ["O", 0.0992, 0.4376, 0.8493], ["O", 0.6266, 0.6366, 0.7261], ["O", 0.4318, 0.562, 0.8466], ["O", 0.0082, 0.0612, 0.9036], ["O", 0.3336, 0.668, 0.6645], ["O", 0.7167, 0.7701, 0.8503], ["Sc", 0.6705, 0.8184, 0.7541], ["Sc", 0.0258, 0.2396, 0.8774], ["O", 0.34, 0.1789, 0.9017], ["O", 0.6582, 0.3386, 0.6641], ["Ca", 0.0067, 0.654, 0.7474], ["Sc", 0.2622, 0.4398, 0.8196], ["Sc", 0.0073, 0.8456, 0.6838], ["O", 0.8427, 0.1888, 0.6627], ["O", 0.5052, 0.5234, 0.9623], ["O", 0.4952, 0.8168, 0.7237], ["O", 0.8333, 0.1745, 0.9624], ["O", 0.512, 0.5561, 0.9049], ["O", 0.7725, 0.285, 0.7834], ["Sc", 0.6849, 0.6742, 0.9339], ["Sc", 0.1825, 0.174, 0.9325], ["Sc", 0.9961, 0.6767, 0.9319], ["O", 0.0119, 0.5031, 0.6631], ["O", 0.8356, 0.0049, 0.7421], ["O", 0.5937, 0.4375, 0.7875], ["Sc", 0.3044, 0.302, 0.6942], ["Ca", 0.7472, 0.0198, 0.6941], ["O", 0.4872, 0.0056, 0.9621], ["O", 0.689, 0.8404, 0.9627], ["O", 0.8587, 0.6113, 0.8351], ["O", 0.1718, 0.8367, 0.6629], ["O", 0.9675, 0.5097, 0.9005], ["Sc", 0.8966, 0.8684, 0.8771], ["Sc", 0.2863, 0.9844, 0.8745], ["O", 0.4602, 0.0068, 0.9038], ["O", 0.2563, 0.7982, 0.845], ["Sc", 0.6036, 0.2768, 0.8106], ["O", 0.0925, 0.9431, 0.8525], ["O", 0.587, 0.4146, 0.8512], ["O", 0.2442, 0.2697, 0.8435], ["Sc", 0.4811, 0.4544, 0.7526], ["Sc", 0.7241, 0.9204, 0.821], ["O", 0.3613, 0.9987, 0.719], ["Sc", 0.4947, 0.1778, 0.9327], ["O", 0.5781, 0.9244, 0.8497], ["O", 0.9866, 0.5047, 0.9611], ["O", 0.0604, 0.5544, 0.7887], ["Sc", 0.3378, 0.5171, 0.9338], ["Sc", 0.8392, 0.3336, 0.9322], ["Sc", 0.0321, 0.1743, 0.7525], ["O", 0.7188, 0.8489, 0.9057], ["Sc", 0.5082, 0.1664, 0.691], ["O", 0.1898, 0.34, 0.962], ["O", 0.0923, 0.9927, 0.7862], ["O", 0.5029, 0.5008, 0.6648], ["Sc", 0.5029, 0.9972, 0.7515], ["Sc", 0.6664, 0.5952, 0.8213], ["O", 0.4648, 0.0997, 0.8447], ["O", 0.9929, 0.002, 0.6645], ["O", 0.8157, 0.4874, 0.7238], ["O", 0.3426, 0.678, 0.9024], ["Sc", 0.4075, 0.3781, 0.8748], ["O", 0.051, 0.86, 0.7267], ["O", 0.6692, 0.3223, 0.9618], ["O", 0.1694, 0.8221, 0.9618], ["O", 0.3761, 0.5163, 0.7811], ["O", 0.3409, 0.1709, 0.6641], ["O", 0.0048, 0.0243, 0.9618], ["O", 0.3262, 0.4845, 0.7154], ["O", 0.2141, 0.3493, 0.9035], ["Sc", 0.8123, 0.3132, 0.7392], ["O", 0.6505, 0.818, 0.6644], ["O", 0.8405, 0.1807, 0.9018], ["O", 0.8378, 0.6689, 0.9626], ["O", 0.668, 0.2976, 0.9034], ["Sc", 0.1682, 0.6298, 0.876], ["O", 0.7337, 0.7719, 0.7919], ["Sc", 0.786, 0.4762, 0.8712], ["Sc", 0.5369, 0.7317, 0.8761], ["Sc", 0.0914, 0.0947, 0.8226], ["O", 0.1729, 0.6505, 0.7167], ["O", 0.6473, 0.1425, 0.721], ["Sc", 0.8356, 0.02, 0.9338], ["O", 0.1722, 0.799, 0.9035], ["O", 0.5742, 0.908, 0.7859], ["O", 0.8324, 0.6669, 0.6646], ["O", 0.4908, 0.9952, 0.6641], ["O", 0.4986, 0.3354, 0.7151], ["O", 0.0003, 0.3205, 0.7286], ["O", 0.4677, 0.1102, 0.7839], ["Ca", 0.0729, 0.7735, 0.8139], ["Sc", 0.6853, 0.5032, 0.6943], ["O", 0.1743, 0.3378, 0.6641], ["Sc", 0.2199, 0.0054, 0.7518], ["Sc", 0.9472, 0.3731, 0.8109], ["O", 0.209, 0.1844, 0.7337], ["O", 0.2747, 0.8483, 0.7758]]}, "structure_after_r2scan": {"lattice_angstrom": [[9.228, 5.328, 0.0], [-9.228, 5.328, 0.0], [0.0, 0.0, 43.786]], "sites_fractional": [["Si", 0.0041, 0.4996, 0.6268], ["Si", 0.1711, 0.8337, 0.6249], ["Si", 0.9995, 0.0038, 0.6268], ["Si", 0.168, 0.3336, 0.626], ["Si", 0.3359, 0.6674, 0.6261], ["Si", 0.3361, 0.1658, 0.6261], ["Si", 0.5017, 0.4988, 0.6262], ["Si", 0.6679, 0.8328, 0.6266], ["Si", 0.5024, 0.0001, 0.6259], ["Si", 0.6689, 0.3344, 0.6262], ["Si", 0.8341, 0.6653, 0.6264], ["Si", 0.8371, 0.1725, 0.6261], ["C", 0.1698, 0.6674, 0.6116], ["C", 0.3359, 0.0005, 0.6115], ["C", 0.1688, 0.1669, 0.6124], ["C", 0.3358, 0.5008, 0.6122], ["C", 0.5019, 0.8335, 0.6119], ["C", 0.5013, 0.3334, 0.6117], ["C", 0.6683, 0.666, 0.6122], ["C", 0.8333, 0.0008, 0.6121], ["C", 0.667, 0.1676, 0.6118], ["C", 0.8363, 0.5005, 0.6124], ["C", 0.0016, 0.8345, 0.6129], ["C", 0.0043, 0.3354, 0.611], ["Si", 0.1673, 0.6665, 0.5685], ["Si", 0.334, 0.0003, 0.5683], ["Si", 0.1667, 0.1666, 0.5688], ["Si", 0.3336, 0.5002, 0.5687], ["Si", 0.5003, 0.8334, 0.5686], ["Si", 0.5001, 0.3333, 0.5686], ["Si", 0.6668, 0.6663, 0.5687], ["Si", 0.8332, 0.0001, 0.5689], ["Si", 0.6664, 0.1667, 0.5687], ["Si", 0.8338, 0.4998, 0.5689], ["Si", 0.9999, 0.8334, 0.5689], ["Si", 0.0009, 0.3337, 0.5685], ["C", 0.1667, 0.5, 0.5541], ["C", 0.3333, 0.8333, 0.5541], ["C", 0.1667, 1.0, 0.5541], ["C", 0.3333, 0.3333, 0.5541], ["C", 0.5, 0.6667, 0.5541], ["C", 0.5, 0.1667, 0.5541], ["C", 0.6667, 0.5, 0.5541], ["C", 0.8333, 0.8333, 0.5541], ["C", 0.6667, 1.0, 0.5541], ["C", 0.8333, 0.3333, 0.5541], ["C", 0.0, 0.6667, 0.5541], ["C", 0.0, 0.1667, 0.5541], ["Si", 0.1667, 0.5, 0.5109], ["Si", 0.3333, 0.8333, 0.5109], ["Si", 0.1667, 1.0, 0.5109], ["Si", 0.3333, 0.3333, 0.5109], ["Si", 0.5, 0.6667, 0.5109], ["Si", 0.5, 0.1667, 0.5109], ["Si", 0.6667, 0.5, 0.5109], ["Si", 0.8333, 0.8333, 0.5109], ["Si", 0.6667, 1.0, 0.5109], ["Si", 0.8333, 0.3333, 0.5109], ["Si", 0.0, 0.6667, 0.5109], ["Si", 0.0, 0.1667, 0.5109], ["C", 0.1667, 0.6667, 0.4965], ["C", 0.3333, 0.0, 0.4965], ["C", 0.1667, 0.1667, 0.4965], ["C", 0.3333, 0.5, 0.4965], ["C", 0.5, 0.8333, 0.4965], ["C", 0.5, 0.3333, 0.4965], ["C", 0.6667, 0.6667, 0.4965], ["C", 0.8333, 0.0, 0.4965], ["C", 0.6667, 0.1667, 0.4965], ["C", 0.8333, 0.5, 0.4965], ["C", 0.0, 0.8333, 0.4965], ["C", 0.0, 0.3333, 0.4965], ["Si", 0.1667, 0.6667, 0.4533], ["Si", 0.3333, 0.0, 0.4533], ["Si", 0.1667, 0.1667, 0.4533], ["Si", 0.3333, 0.5, 0.4533], ["Si", 0.5, 0.8333, 0.4533], ["Si", 0.5, 0.3333, 0.4533], ["Si", 0.6667, 0.6667, 0.4533], ["Si", 0.8333, 0.0, 0.4533], ["Si", 0.6667, 0.1667, 0.4533], ["Si", 0.8333, 0.5, 0.4533], ["Si", 0.0, 0.8333, 0.4533], ["Si", 0.0, 0.3333, 0.4533], ["C", 1.0, 0.5, 0.4391], ["C", 0.1667, 0.8333, 0.4391], ["C", 0.0, 0.0, 0.4391], ["C", 0.1667, 0.3333, 0.4391], ["C", 0.3333, 0.6667, 0.4391], ["C", 0.3333, 0.1667, 0.4391], ["C", 0.5, 0.5, 0.4391], ["C", 0.6667, 0.8333, 0.4391], ["C", 0.5, 1.0, 0.4391], ["C", 0.6667, 0.3333, 0.4391], ["C", 0.8333, 0.6667, 0.4391], ["C", 0.8333, 0.1667, 0.4391], ["Si", 1.0, 0.5, 0.3959], ["Si", 0.1667, 0.8333, 0.3959], ["Si", 0.0, 0.0, 0.3959], ["Si", 0.1667, 0.3333, 0.3959], ["Si", 0.3333, 0.6667, 0.3959], ["Si", 0.3333, 0.1667, 0.3959], ["Si", 0.5, 0.5, 0.3959], ["Si", 0.6667, 0.8333, 0.3959], ["Si", 0.5, 1.0, 0.3959], ["Si", 0.6667, 0.3333, 0.3959], ["Si", 0.8333, 0.6667, 0.3959], ["Si", 0.8333, 0.1667, 0.3959], ["C", 0.1667, 0.6667, 0.3815], ["C", 0.3333, 0.0, 0.3815], ["C", 0.1667, 0.1667, 0.3815], ["C", 0.3333, 0.5, 0.3815], ["C", 0.5, 0.8333, 0.3815], ["C", 0.5, 0.3333, 0.3815], ["C", 0.6667, 0.6667, 0.3815], ["C", 0.8333, 0.0, 0.3815], ["C", 0.6667, 0.1667, 0.3815], ["C", 0.8333, 0.5, 0.3815], ["C", 0.0, 0.8333, 0.3815], ["C", 0.0, 0.3333, 0.3815], ["H", 0.1667, 0.6667, 0.357], ["H", 0.3333, 0.0, 0.357], ["H", 0.1667, 0.1667, 0.357], ["H", 0.3333, 0.5, 0.357], ["H", 0.5, 0.8333, 0.357], ["H", 0.5, 0.3333, 0.357], ["H", 0.6667, 0.6667, 0.357], ["H", 0.8333, 0.0, 0.357], ["H", 0.6667, 0.1667, 0.357], ["H", 0.8333, 0.5, 0.357], ["H", 0.0, 0.8333, 0.357], ["H", 0.0, 0.3333, 0.357], ["Si", 0.995, 0.4982, 0.9987], ["Si", 0.1631, 0.8298, 0.9993], ["Si", 0.9974, 0.0015, 0.9995], ["Si", 0.167, 0.3321, 0.9999], ["Si", 0.3306, 0.6651, 0.0005], ["Si", 0.3297, 0.1649, 0.0001], ["Si", 0.4977, 0.5015, 1.0], ["Si", 0.6669, 0.8325, 0.0001], ["Si", 0.4952, 0.9984, 0.9993], ["Si", 0.6632, 0.3299, 0.9991], ["Si", 0.8303, 0.6649, 0.0003], ["Si", 0.8302, 0.1657, 0.0], ["C", 0.1628, 0.6638, 0.0139], ["C", 0.3294, 0.9978, 0.014], ["C", 0.1646, 0.1655, 0.0144], ["C", 0.3312, 0.4994, 0.0146], ["C", 0.4988, 0.8329, 0.0135], ["C", 0.4979, 0.333, 0.0133], ["C", 0.6652, 0.6658, 0.0146], ["C", 0.8316, 0.0003, 0.0143], ["C", 0.6632, 0.1643, 0.014], ["C", 0.8297, 0.4976, 0.0138], ["C", 0.9979, 0.8334, 0.0133], ["C", 0.9988, 0.3331, 0.0131], ["Si", 0.1656, 0.6658, 0.0572], ["Si", 0.3324, 0.9994, 0.0572], ["Si", 0.1662, 0.1663, 0.0575], ["Si", 0.3329, 0.4998, 0.0575], ["Si", 0.5, 0.8335, 0.0571], ["Si", 0.4999, 0.3334, 0.057], ["Si", 0.6664, 0.6664, 0.0575], ["Si", 0.8331, 0.0001, 0.0574], ["Si", 0.6658, 0.166, 0.0572], ["Si", 0.8325, 0.4992, 0.0572], ["Si", 0.9999, 0.8336, 0.057], ["Si", 1.0, 0.3336, 0.057], ["C", 0.1667, 0.5, 0.0718], ["C", 0.3333, 0.8333, 0.0718], ["C", 0.1667, 1.0, 0.0718], ["C", 0.3333, 0.3333, 0.0718], ["C", 0.5, 0.6667, 0.0718], ["C", 0.5, 0.1667, 0.0718], ["C", 0.6667, 0.5, 0.0718], ["C", 0.8333, 0.8333, 0.0718], ["C", 0.6667, 1.0, 0.0718], ["C", 0.8333, 0.3333, 0.0718], ["C", 0.0, 0.6667, 0.0718], ["C", 0.0, 0.1667, 0.0718], ["Si", 0.1667, 0.5, 0.115], ["Si", 0.3333, 0.8333, 0.115], ["Si", 0.1667, 1.0, 0.115], ["Si", 0.3333, 0.3333, 0.115], ["Si", 0.5, 0.6667, 0.115], ["Si", 0.5, 0.1667, 0.115], ["Si", 0.6667, 0.5, 0.115], ["Si", 0.8333, 0.8333, 0.115], ["Si", 0.6667, 1.0, 0.115], ["Si", 0.8333, 0.3333, 0.115], ["Si", 0.0, 0.6667, 0.115], ["Si", 0.0, 0.1667, 0.115], ["C", 0.1667, 0.6667, 0.1294], ["C", 0.3333, 0.0, 0.1294], ["C", 0.1667, 0.1667, 0.1294], ["C", 0.3333, 0.5, 0.1294], ["C", 0.5, 0.8333, 0.1294], ["C", 0.5, 0.3333, 0.1294], ["C", 0.6667, 0.6667, 0.1294], ["C", 0.8333, 0.0, 0.1294], ["C", 0.6667, 0.1667, 0.1294], ["C", 0.8333, 0.5, 0.1294], ["C", 0.0, 0.8333, 0.1294], ["C", 0.0, 0.3333, 0.1294], ["Si", 0.1667, 0.6667, 0.1725], ["Si", 0.3333, 0.0, 0.1725], ["Si", 0.1667, 0.1667, 0.1725], ["Si", 0.3333, 0.5, 0.1725], ["Si", 0.5, 0.8333, 0.1725], ["Si", 0.5, 0.3333, 0.1725], ["Si", 0.6667, 0.6667, 0.1725], ["Si", 0.8333, 0.0, 0.1725], ["Si", 0.6667, 0.1667, 0.1725], ["Si", 0.8333, 0.5, 0.1725], ["Si", 0.0, 0.8333, 0.1725], ["Si", 0.0, 0.3333, 0.1725], ["C", 1.0, 0.5, 0.1868], ["C", 0.1667, 0.8333, 0.1868], ["C", 0.0, 0.0, 0.1868], ["C", 0.1667, 0.3333, 0.1868], ["C", 0.3333, 0.6667, 0.1868], ["C", 0.3333, 0.1667, 0.1868], ["C", 0.5, 0.5, 0.1868], ["C", 0.6667, 0.8333, 0.1868], ["C", 0.5, 1.0, 0.1868], ["C", 0.6667, 0.3333, 0.1868], ["C", 0.8333, 0.6667, 0.1868], ["C", 0.8333, 0.1667, 0.1868], ["Si", 1.0, 0.5, 0.23], ["Si", 0.1667, 0.8333, 0.23], ["Si", 0.0, 0.0, 0.23], ["Si", 0.1667, 0.3333, 0.23], ["Si", 0.3333, 0.6667, 0.23], ["Si", 0.3333, 0.1667, 0.23], ["Si", 0.5, 0.5, 0.23], ["Si", 0.6667, 0.8333, 0.23], ["Si", 0.5, 1.0, 0.23], ["Si", 0.6667, 0.3333, 0.23], ["Si", 0.8333, 0.6667, 0.23], ["Si", 0.8333, 0.1667, 0.23], ["C", 0.1667, 0.6667, 0.2444], ["C", 0.3333, 0.0, 0.2444], ["C", 0.1667, 0.1667, 0.2444], ["C", 0.3333, 0.5, 0.2444], ["C", 0.5, 0.8333, 0.2444], ["C", 0.5, 0.3333, 0.2444], ["C", 0.6667, 0.6667, 0.2444], ["C", 0.8333, 0.0, 0.2444], ["C", 0.6667, 0.1667, 0.2444], ["C", 0.8333, 0.5, 0.2444], ["C", 0.0, 0.8333, 0.2444], ["C", 0.0, 0.3333, 0.2444], ["H", 0.1667, 0.6667, 0.2689], ["H", 0.3333, 0.0, 0.2689], ["H", 0.1667, 0.1667, 0.2689], ["H", 0.3333, 0.5, 0.2689], ["H", 0.5, 0.8333, 0.2689], ["H", 0.5, 0.3333, 0.2689], ["H", 0.6667, 0.6667, 0.2689], ["H", 0.8333, 0.0, 0.2689], ["H", 0.6667, 0.1667, 0.2689], ["H", 0.8333, 0.5, 0.2689], ["H", 0.0, 0.8333, 0.2689], ["H", 0.0, 0.3333, 0.2689], ["O", 0.3259, 0.1629, 0.9623], ["O", 0.8251, 0.6657, 0.9023], ["Sc", 0.6149, 0.1005, 0.8734], ["Ca", 0.3258, 0.6609, 0.7569], ["Sc", 0.5052, 0.6616, 0.6919], ["Sc", 0.3252, 0.8281, 0.6923], ["O", 0.7377, 0.2731, 0.8433], ["O", 0.0402, 0.2359, 0.7959], ["Sc", 0.3257, 0.8201, 0.934], ["Sc", 0.3905, 0.8982, 0.8143], ["Sc", 0.1285, 0.4622, 0.6935], ["O", 0.881, 0.0404, 0.8438], ["O", 0.3285, 0.6643, 0.9627], ["O", 0.0663, 0.4148, 0.8474], ["O", 0.6353, 0.6315, 0.7244], ["O", 0.3935, 0.5378, 0.8481], ["O", 0.991, 0.0438, 0.9034], ["O", 0.3407, 0.6698, 0.6646], ["O", 0.6874, 0.7397, 0.85], ["Sc", 0.6817, 0.8041, 0.7517], ["Sc", 0.0085, 0.218, 0.8772], ["O", 0.3197, 0.1604, 0.9015], ["O", 0.6629, 0.3389, 0.6638], ["Ca", 0.0282, 0.6625, 0.7466], ["Sc", 0.2316, 0.4158, 0.8195], ["Sc", 0.0128, 0.8459, 0.6834], ["O", 0.8439, 0.1893, 0.662], ["O", 0.4967, 0.5167, 0.9626], ["O", 0.5218, 0.8221, 0.7237], ["O", 0.8273, 0.1666, 0.9622], ["O", 0.4938, 0.5384, 0.905], ["O", 0.7216, 0.2064, 0.7825], ["Sc", 0.67, 0.6619, 0.9341], ["Sc", 0.1679, 0.1614, 0.933], ["Sc", 0.9798, 0.6626, 0.9322], ["O", 0.0192, 0.5038, 0.6634], ["O", 0.8466, 0.9942, 0.7422], ["O", 0.5623, 0.4026, 0.7876], ["Sc", 0.3203, 0.3078, 0.6915], ["Ca", 0.7687, 0.0268, 0.6942], ["O", 0.4787, 0.9961, 0.9616], ["O", 0.6817, 0.8328, 0.9627], ["O", 0.8338, 0.584, 0.8346], ["O", 0.1771, 0.8364, 0.6631], ["O", 0.9453, 0.4921, 0.9002], ["Sc", 0.8696, 0.8487, 0.8768], ["Sc", 0.2627, 0.9634, 0.8746], ["O", 0.4396, 0.9891, 0.9034], ["O", 0.2266, 0.7725, 0.8454], ["Sc", 0.5684, 0.2429, 0.8113], ["O", 0.0661, 0.921, 0.8524], ["O", 0.5609, 0.394, 0.8514], ["O", 0.2098, 0.2461, 0.8451], ["Sc", 0.4415, 0.4137, 0.7518], ["Sc", 0.695, 0.8911, 0.8208], ["O", 0.3887, 0.9989, 0.7225], ["Sc", 0.4795, 0.1634, 0.9328], ["O", 0.5509, 0.8983, 0.8499], ["O", 0.9781, 0.4954, 0.9607], ["O", 0.97, 0.4735, 0.7806], ["Sc", 0.3239, 0.5049, 0.9345], ["Sc", 0.8243, 0.3195, 0.9322], ["Sc", 0.042, 0.166, 0.7524], ["O", 0.6992, 0.8344, 0.9054], ["Sc", 0.526, 0.1685, 0.6917], ["O", 0.182, 0.3319, 0.9623], ["O", 0.0917, 0.9877, 0.7855], ["O", 0.5017, 0.4958, 0.6645], ["Sc", 0.5556, 0.0294, 0.7536], ["Sc", 0.6475, 0.5691, 0.8198], ["O", 0.4369, 0.0728, 0.8439], ["O", 0.996, 0.002, 0.6645], ["O", 0.8325, 0.4928, 0.7236], ["O", 0.3217, 0.6603, 0.9028], ["Sc", 0.3812, 0.3606, 0.875], ["O", 0.0783, 0.8717, 0.7252], ["O", 0.6593, 0.3143, 0.9613], ["O", 0.1589, 0.814, 0.9616], ["O", 0.3482, 0.4899, 0.7814], ["O", 0.3457, 0.1675, 0.664], ["O", 0.9962, 0.0168, 0.9619], ["O", 0.3381, 0.4851, 0.7154], ["O", 0.1937, 0.3344, 0.9038], ["Sc", 0.8399, 0.3318, 0.7437], ["O", 0.6582, 0.8221, 0.6641], ["O", 0.8219, 0.1631, 0.9013], ["O", 0.8281, 0.6628, 0.9625], ["O", 0.649, 0.2768, 0.9029], ["Sc", 0.1457, 0.6082, 0.8763], ["O", 0.7218, 0.7514, 0.7921], ["Sc", 0.7604, 0.4528, 0.8712], ["Sc", 0.5123, 0.7097, 0.8763], ["Sc", 0.0655, 0.0728, 0.8221], ["O", 0.1926, 0.6527, 0.7173], ["O", 0.677, 0.1618, 0.7203], ["Sc", 0.8219, 0.0071, 0.9339], ["O", 0.1533, 0.7806, 0.9035], ["O", 0.545, 0.8743, 0.7859], ["O", 0.8362, 0.6673, 0.6648], ["O", 0.4938, 0.9954, 0.6639], ["O", 0.507, 0.3326, 0.7141], ["O", 0.0083, 0.3086, 0.7276], ["O", 0.4323, 0.0749, 0.7834], ["Ca", 0.0428, 0.757, 0.8148], ["Sc", 0.6955, 0.5032, 0.6954], ["O", 0.1798, 0.3376, 0.6639], ["Sc", 0.2412, 0.0049, 0.7545], ["Sc", 0.9044, 0.3221, 0.8109], ["O", 0.2456, 0.2059, 0.739], ["O", 0.2281, 0.8011, 0.7803]]}, "definitions": "The barrier for holes is the channel's valence edge less the insulator's, and that for electrons is the insulator's conduction edge less the channel's. By our own rule, the glass's valence edge passes over one filled level for every 20 anions, which in oxides usually puts it 0.2 to 0.7 eV under the highest, and with nitrogen can put it further. Its conduction edge passes over up to as many empty levels that are spread over fewer than ten atoms.", "run_times": ["r²SCAN and HSE06 on the channel's crystal (8 atoms): 8 s on 16 vCPUs (Intel Xeon).", "melt, quench and vibrations of the glass with PET-MAD, 6 runs (108 atoms): 1,963 to 2,852 s each on 4 vCPUs (AMD EPYC).", "r²SCAN relaxation of the glass in the DFT code, 6 runs (108 atoms): 158 to 622 s each on 16 vCPUs (AMD EPYC, Intel Xeon).", "levels of the glass in the DFT code, once with HSE06 and twice with dielectric-dependent PBE0, 6 runs (108 atoms): 505 to 975 s each on 16 vCPUs (AMD EPYC, Intel Xeon).", "melt and quench of the insulator on the channel with PET-MAD, 10 runs (278 atoms): 861 to 1,828 s each on 16 vCPUs (AMD EPYC, Intel Xeon).", "r²SCAN relaxation of the stack in the DFT code, 10 runs (374 atoms): 223 to 582 s each on 16 vCPUs (Intel Xeon)."]}